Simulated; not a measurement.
{"formula": "AgAuCl4", "space_group": "C2/c", "property": "point defect", "of": {"defect": "Ag on Au's site"}, "method": {"name": "r²SCAN+rVV10 supercell at one k-point, searched from several starting structures in PBEsol, corrected for its size, and set against HSE06's band edges", "program": "VASP 6.6.1, with our DFT code for the band edges and the permittivity, our DFT code for the search for higher spins, and pydefect 0.10.1 for the correction"}, "notes": ["Charges from 0 to −4 were calculated, in a supercell of 60 atoms whose images lie 11.8 Å apart. There, at one mean-value k-point, away from Γ, VASP relaxed 15 defect structures with PBEsol, and then, with r²SCAN+rVV10, the best at each charge that the defect held. A relaxation stops, often at its first step in the second functional, once it is predicted to gain under 4 meV more in the first or 8 meV in the second, and that gain is counted. One that runs out of steps may have up to 50 meV left. The size correction (after Kumagai and Oba) uses a static permittivity of 5.8 to 8.4 by axis.", "The remaining notes are on the crystal's structure and ground state.", "r²SCAN+rVV10 puts Cu's and Ag's filled d levels too high, so such a compound's gap is typically 1 to 2 eV too narrow, and can close."], "caution": "Some of these results are doubtful; see the notes after them.", "values": {"host_band_gap_eV": 1.77, "stable_charges": null, "transition_levels": [{"charges": "0/-1", "above_valence_band_eV": null, "below_conduction_band_eV": null}], "formation_energy_with_fermi_level_at_valence_band_top_eV": {"0": null, "-1": 2.14, "-2": 4.34}, "formation_energy_with_fermi_level_in_mid_gap_eV": null, "growth_for_these_energies": {"chemical_potentials_from_elements_at_0_K_eV": {"Ag": -0.65, "Au": 0.0}, "in_equilibrium_with": ["elemental Au", "solid AgCl from the Materials Project"]}, "unpaired_electrons": {"0": 0, "-1": 1}}, "structure": {"cell": {"a": 12.405, "b": 4.024, "c": 13.041, "beta": 117.84}, "sites": [["Ag", "4e", 0, 0.4836, 0.25], ["Au", "4a", 0, 0, 0], ["Cl", "8f", 0.1206, 0.016, 0.4087], ["Cl", "8f", 0.1404, 0.3197, 0.6502]], "relaxed_in": "r²SCAN+rVV10", "starting_structure": "a measured one from the Crystallography Open Database"}, "ground_state": {"method": "r²SCAN+rVV10", "program": "our DFT code", "energy_above_hull_meV_per_atom": 0, "magnetic_order": "none"}, "notes_on_the_results": {"notes": ["Aligned by the mean electrostatic potential, HSE06's valence-band top lies 0.74 eV below r²SCAN+rVV10's, and its conduction-band bottom 0.36 eV above r²SCAN+rVV10's, whose gap is 0.67 eV with the supercell's settings. These values leave out spin–orbit coupling, which widens the ground state's gap by 0.03 eV. Unless it is said below, a deep level stays put while those edges move, so its depth changes by that edge's shift.", "At a charge of −1, with one unpaired electron and 39% of the atoms' spin on one Ag, it has 4 Cl at 2.44 Å, where Au had 4 Cl at 2.31 Å. At a charge of 0, it has 4 Cl at 2.34 Å, where Au had 4 Cl at 2.31 Å.", "By these energies the crystal can't form from Cl₂ at 1000 K and 1 bar (−1.20 eV for Cl), so the growth that needs the least of that gas is taken, whether or not it is the best.", "Where a closed shell's last filled and first empty orbitals lay close in energy and were at least partly localised, our DFT code relaxed it in r²SCAN+rVV10 both without spin and as a triplet. For the charge of −2, where they lay 0.05 eV apart, the triplet puts an electron into the conduction band, and so isn't counted as a state of the defect; its total energy is 0.03 eV lower than the closed shell's. With the true, wider gap the defect might hold such a triplet, so the spin at −2 is unsure in r²SCAN+rVV10. No state with opposed spins and no net moment was sought.", "The following capture's numbers are only for information, and aren't settled, since the energy of one of its two charges isn't. At a charge of −1 the defect can capture a hole from the valence-band top, which frees 1.27 eV. The energy that the atoms then give to phonons is uncertain, since before they move the captured carrier may lie partly in a band, so it isn't given, and nor is what follows from it. Any error in HSE06's gap passes into these energies. Transitions within Ag's own d or f shells weren't calculated.", "Where Ag has a partly filled d or f shell, its levels are less sure, since r²SCAN misplaces such a shell. No run was made at a positive charge, since the search stops where PBEsol shows no level of the defect's own for more holes, so such a state isn't ruled out.", "This method gives each carrier all of its band edge's move from r²SCAN to HSE06, or none of it, though a carrier may really take a part. Carriers that several atoms near the defect share are given none, which may leave the calculated state too low at a charge of 0. So the energy at a charge of 0 turns on that, and isn't settled. That leaves the list of stable charges, the formation energy in mid-gap and the level (0/−1) unsettled.", "These numbers aren't settled, and are only for information. The charges that came out stable are 0 and −1. With the Fermi level at the valence-band top, the formation energy came out at 0.87 eV at a charge of 0. Counted from the valence-band top, the runs put the level (0/−1) at 1.27 eV. In mid-gap the formation energy came out at 0.87 eV.", "Each charge's spin was chosen at a k-point that splits degenerate levels, and in PBEsol unless another came close there or a triplet was run as above, so a higher one may be the true one. Only the nearest neighbours are listed, so longer bonds may be left out."], "on_the_method": {"known_error": "This sort of defect wasn't checked systematically, but donors' levels deeper than 0.1 eV were 0.4 eV from measured ones on average, and anion vacancies' 0.6 eV; formation energies were 0.5 eV off for Schottky and Frenkel pairs, nearly all in halides, and a like calculation of neutral oxygen vacancies was 0.8 eV off."}}, "run_times": {"this_property": ["Our DFT code, r²SCAN single point, 2 runs (12 atoms): 18 s (36 k-points) and 40 s (162 k-points) on 4 vCPUs (AMD EPYC).", "Our DFT code, r²SCAN single point with band energies (12 atoms, 108 k-points, bands at 146 k-points): 13 s on 16 vCPUs (AMD EPYC).", "Our DFT code, r²SCAN single point with band energies (12 atoms, 108 k-points, bands at 5 k-points): 27 s on 4 vCPUs (AMD EPYC).", "Our DFT code, HSE06 single point with band energies (12 atoms, 64 k-points, bands at 1 k-point): 3.6 min on 16 vCPUs (Intel Xeon).", "Our DFT code, r²SCAN single point with band energies (12 atoms, 100 k-points, bands at 4 k-points): 12 s on 4 vCPUs (Intel Xeon).", "Our DFT code, r²SCAN DFPT Γ-point phonons, permittivity and Born charges with their ground state (12 atoms, 162 k-points, further k-points of its own for the field's response): 90 s on 16 vCPUs (Intel Xeon).", "pydefect, finite-size charge corrections, 16 runs: 2 to 3 s each on 4 vCPUs (AMD EPYC), summing to 43 s.", "Our DFT code, r²SCAN+rVV10 relaxation of a supercell's atoms, to compare its spins, 2 runs (60 atoms, 1 k-point): 2.3 min (3 steps) and 9.1 min (spin-polarised, 4 steps) on 4 vCPUs (Intel Xeon).", "Its runs, timed or not, include those on the perfect crystal, and any on an element, but not those behind its hull of competing phases."]}}